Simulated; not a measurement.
{"formula": "CsKCeF6", "space_group": "P-31c", "property": "band gap", "method": {"name": "HSE06, without phonons or spin–orbit coupling, but for the values that name the coupling", "program": "dft", "known_error": "In our three tests on gaps that end in an empty f level, HSE06 without spin–orbit coupling lay 0 to 1.1 eV above the measured optical gap."}, "notes": ["The change that spin–orbit coupling makes to the gap is from HSE06 made self-consistent with it."], "values": {"band_gap_eV": 5.53, "gap_type": "direct", "valence_top_at": "Γ", "conduction_bottom_at": "Γ", "least_direct_gap_eV": 5.53, "band_gap_with_spin_orbit_eV": 5.31, "least_direct_gap_with_spin_orbit_eV": 5.31}, "structure": {"cell": {"a": 6.671, "c": 11.44}, "sites": [["Cs", "2b", 0, 0, 0], ["K", "2c", "1/3", "2/3", 0.25], ["Ce", "2d", "2/3", "1/3", 0.25], ["F", "12i", 0.053, 0.4011, 0.6475]], "relaxed_in": "r²SCAN", "starting_structure": "a calculated one from the Alexandria database"}, "ground_state": {"method": "r²SCAN", "program": "dft", "energy_above_hull_meV_per_atom": 56, "band_gap_eV": 3.58, "magnetic_order": "none"}, "notes_on_the_results": {"notes": ["The conduction bands are as low at M, to within 0.01 eV."]}, "run_times": {"this_property": ["HSE06 single point with band energies, 2 runs (18 atoms, bands at 2 k-points): 39 s (18 k-points) and 1.9 min (12 k-points) on 16 vCPUs (AMD EPYC).", "r²SCAN+SOC single point with band energies (18 atoms, 18 k-points, with a search for the band edges over many further k-points): 14 s on 16 vCPUs (AMD EPYC).", "HSE06+SOC single point (18 atoms, 12 k-points): 4.3 min on 16 vCPUs (AMD EPYC).", "Together these used 1.9 vCPU-hours."]}}